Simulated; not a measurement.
{"formula": "La5RhGa2", "space_group": "Pbam", "property": "orbital make-up of the electronic states", "method": {"name": "r²SCAN, with Löwdin's projections of the states", "program": "our DFT code", "known_error": "In our tests on 61 crystals, our DFT code and VASP agreed within 0.05 eV on a centre and 1 point on a share nine times in ten, but another choice of orbitals often changes a share by 10 to 60% of itself, and typically moves a centre by 0.1 eV, or by 0.3 for an early metal's d and 0.7 for a metal's p."}, "notes": ["Our DFT code projects the states on free atoms' orbitals, made orthogonal by Löwdin's method, and our own script averages over energy, so counts and shares are approximate.", "A shell's centre is the mean energy of the middle 80% of its filled states, over all its element's atoms, and its marks are the means around their 10% and 90% points. Its count includes its share of the bonds, so a formally empty shell has one too.", "Energies are from the Fermi level, and states are counted down to −12 eV, or −17 for La 5d, Ga 4s and Ga 4p. A shell may have gaps between its marks, so its centre is a mean and needn't be a level. Weight in a distant band can pull a mark far out, and the centre too.", "Densities of states are of both spins, and are converged to about 5%, except beside narrow peaks and in dips. Those at the Fermi level are averaged over about 0.1 eV, so beside a steep edge they take in its tail.", "The rest of the states lies in shells that aren't named, such as most elements' outer s, or in no orbital, as between the atoms. Most metals' empty p shells aren't projected on, so their neighbours' counts and shares take in part of that weight.", "The d shell of La is wide enough to take in part of the neighbours' states, so its weight in the filled states and at the Fermi level can be too high.", "The f shell of La is empty in the free atom, so its count is mixed in from other states, and its weight in the filled states and at the Fermi level depends much on the projection."], "structure": {"cell": {"a": 8.054, "b": 12.255, "c": 4.802}, "sites": [["La", "2a", 0, 0, 0], ["La", "4g", 0.1409, 0.2961, 0], ["La", "4h", 0.1889, 0.5773, 0.5], ["Rh", "2c", 0, 0.5, 0], ["Ga", "4h", 0.0747, 0.8329, 0.5]], "relaxed_in": "r²SCAN", "starting_structure": "a calculated one from the Alexandria database"}, "values": {"filled_shells": {"La 5d": {"electrons_per_atom": 2.1, "centre_eV": -1.48, "lower_mark_eV": -4.2, "upper_mark_eV": -0.2}, "La 4f": {"electrons_per_atom": 0.1, "centre_eV": -1.33, "lower_mark_eV": -3.4, "upper_mark_eV": -0.2}, "Rh 4d": {"electrons_per_atom": 8.2, "centre_eV": -2.9, "lower_mark_eV": -3.2, "upper_mark_eV": -2.3}, "Ga 4s": {"electrons_per_atom": 1.2, "centre_eV": -5.65, "lower_mark_eV": -6.1, "upper_mark_eV": -4.8}, "Ga 4p": {"electrons_per_atom": 2.2, "centre_eV": -1.03, "lower_mark_eV": -2.1, "upper_mark_eV": -0.3}}, "states_at_the_fermi_level_per_eV_per_atom": 0.88, "mean_states_per_eV_per_atom_in_ranges_from_the_fermi_level": {"−1.5 to 0 eV": 0.89, "−0.3 to 0 eV": 0.95, "0 to 0.3 eV": 0.92, "0 to 1.5 eV": 1.14}, "shares_at_the_fermi_level_percent": {"La 5d": 64, "Ga 4p": 17, "La 4f": 7, "Rh 4d": 3, "the rest": 9}, "states_at_the_fermi_level_per_eV_per_atom_of_its_element": {"La 5d": 0.9, "La 4f": 0.099, "Rh 4d": 0.18, "Ga 4s": 0.014, "Ga 4p": 0.6}}, "ground_state": {"method": "r²SCAN", "program": "our DFT code", "energy_above_hull_meV_per_atom": 6, "magnetic_order": "none"}, "notes_on_the_results": {"notes": ["Within 1.5 eV of the Fermi level the density of states, per eV and atom and averaged over about 0.1 eV, is highest (1.52) at +1.20 eV. Within 1.5 eV of the Fermi level it is lowest (0.53) at −1.40 eV."]}, "run_times": {"this_property": ["Our DFT code, r²SCAN single point with density of states (16 atoms, 120 k-points, 672-point k-mesh for the density of states): 89 s on 16 vCPUs (AMD EPYC)."]}}